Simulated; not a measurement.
{"title": "Sn in place of C, by its depth in H-covered diamond(001)-2×1", "sort": "surface segregation", "process": "epitaxy on diamond from the vapour, or its doping, pretreatment or contamination", "equation": "Sn (deep) + C (shallow) → Sn (shallow) + C (deep)", "surface": "H-covered diamond(001)-2×1: rows of dimers, eight to a cell. Each dangling bond bears H.", "series": [{"series": "surface segregation, as the crystal changes (dopant: Sn; face: (001)-2×1; cover: H)", "what_changes": "the crystal", "here": "diamond"}, {"series": "surface segregation, as the dopant changes (crystal: diamond; face: (001)-2×1; cover: H)", "what_changes": "the dopant", "here": "Sn"}, {"series": "surface segregation, as the face changes (dopant: Sn; crystal: diamond; cover: H)", "what_changes": "the face", "here": "(001)-2×1"}, {"series": "surface segregation, as the cover changes (dopant: Sn; crystal: diamond; face: (001)-2×1)", "what_changes": "the cover", "here": "H"}], "method": {"slab": "The slab has 14 atomic layers, and was built at the bulk's r²SCAN+rVV10 lattice constants. Its lowest two layers are held, as is the underside's ending of H on dimers. The top's reconstruction and cover were chosen, and weren't tested against others. The dopant was relaxed from the lattice's sites. No other form, such as an interstitial, was searched for. For this record DFT relaxed all but the 48 held atoms of the slab's 256 (SnC₂₂₃H₃₂), in a periodic cell of 10.06 by 10.06 Å at 90° (1.01 nm²) that is 25 Å high.", "dft": "Plane-wave PAW DFT in our DFT code, with a cutoff of 510 eV (around which the plane waves fade out), a 2×2 mesh of k-points shifted from Γ by 0.5 and 0.5 of a step, Gaussian smearing of 0.02 eV and a dipole correction. Structures were converged on r²SCAN+rVV10's own forces, to 0.03 eV/Å unless a doubt says otherwise, by our optimiser, in which a learned potential only chooses the next point. Each energy is then a single point with a search for lower electronic states, magnetic ones included. The values in HSE06-D3(BJ), rev-vdW-DF2, RPBE and ωB97M-V are such single points on r²SCAN+rVV10's structures, and not those methods' own minima or saddles. RPBE has no dispersion term, so can put a state that dispersion binds, as it does a large adsorbed molecule, far too high.", "search": "Each slab was relaxed by DFT from the built lattice, with no search for rebuilt forms, so a lower form may exist."}, "known_errors": ["This sort of step missed our check against measurements. Against 6 measured segregation enthalpies on Si(001) and Ge(001), r²SCAN+rVV10 was off by 0.29 eV on average (53% of their mean size), and too low in 4. On the same structures the error was 0.30 eV (53%) in HSE06-D3(BJ), 0.26 eV (47%) in rev-vdW-DF2, 0.28 eV (51%) in RPBE. Of 9 differences over 0.3 eV between those cases, r²SCAN+rVV10 had the right sign in 8, and was off by 0.39 eV (72%) on average. The references are all one laboratory's, from growth that may not have reached equilibrium, and no compound was checked.", "On our structures, mostly of non-metals, VASP's single points repeated 133 of r²SCAN+rVV10's barriers to 0.008 eV on average (1% of their mean size), and 159 reaction energies to 0.012 eV (1%). A finer k-mesh moved such values by under 0.01 eV on average (under 1%), and by 0.17 eV at most.", "Segregation energies can depend more on the k-mesh than that average, where the dopant gives a carrier. A dopant can also give its carrier to the surface's own states, and its energy then needn't have levelled off by the deep reference's layer.", "Energies are electronic ones, extrapolated to no smearing, with no zero-point, thermal or entropy terms and no spin–orbit coupling. They hold for this slab and coverage, and the slab's size wasn't varied for this case."], "doubts": ["Some of these results are doubtful; see the notes after them."], "values": [{"quantity": "segregation energy to the top atomic layer", "definition": "The neutral slab's energy with the Sn atom there, less that with it in the ninth atomic layer, so it's negative where the shallower site is favoured. There is one Sn atom to 101 Å² of the face, so neither state is the dilute bulk's. In a covered site the Sn atom starts bonded to that site's H.", "eV": {"r²SCAN+rVV10": -9.77, "HSE06-D3(BJ)": -9.34, "rev-vdW-DF2": -9.61, "RPBE": -9.62, "ωB97M-V": -9.64}, "agreement": "The slab's 4 methods with dispersion agree on the sign, and span 0.43 eV, or 4% of r²SCAN+rVV10's value. RPBE, without dispersion, has the same sign as r²SCAN+rVV10."}, {"quantity": "segregation energy to the second atomic layer", "definition": "As for the value before, at this site.", "eV": {"r²SCAN+rVV10": -6.64, "HSE06-D3(BJ)": -6.28, "rev-vdW-DF2": -6.48, "RPBE": -6.39, "ωB97M-V": -6.41}, "agreement": "The slab's 4 methods with dispersion agree on the sign, and span 0.36 eV, or 5% of r²SCAN+rVV10's value. RPBE, without dispersion, has the same sign as r²SCAN+rVV10."}, {"quantity": "segregation energy to the third atomic layer (between the dimer rows)", "definition": "As for the value before, at this site.", "eV": {"r²SCAN+rVV10": -3.89, "HSE06-D3(BJ)": -3.83, "rev-vdW-DF2": -3.7, "RPBE": -3.62, "ωB97M-V": -3.9}, "agreement": "The slab's 4 methods with dispersion agree on the sign, and span 0.20 eV, or 5% of r²SCAN+rVV10's value. RPBE, without dispersion, has the same sign as r²SCAN+rVV10."}, {"quantity": "segregation energy to the third atomic layer (under a dimer row)", "definition": "As for the value before, at this site.", "eV": {"r²SCAN+rVV10": -0.68, "HSE06-D3(BJ)": -0.37, "rev-vdW-DF2": -0.66, "RPBE": -0.7, "ωB97M-V": -0.49}, "agreement": "The slab's 4 methods with dispersion agree on the sign, and span 0.31 eV, or 46% of r²SCAN+rVV10's value. RPBE, without dispersion, has the same sign as r²SCAN+rVV10."}, {"quantity": "segregation energy to the fourth atomic layer (between the dimer rows)", "definition": "As for the value before, at this site.", "eV": {"r²SCAN+rVV10": -2.31, "HSE06-D3(BJ)": -2.29, "rev-vdW-DF2": -2.22, "RPBE": -2.21, "ωB97M-V": -2.33}, "agreement": "The slab's 4 methods with dispersion agree on the sign, and span 0.11 eV, or 5% of r²SCAN+rVV10's value. RPBE, without dispersion, has the same sign as r²SCAN+rVV10."}, {"quantity": "segregation energy to the fourth atomic layer (under a dimer row)", "definition": "As for the value before, at this site.", "eV": {"r²SCAN+rVV10": 1.34, "HSE06-D3(BJ)": 1.42, "rev-vdW-DF2": 1.27, "RPBE": 1.26, "ωB97M-V": 1.36}, "agreement": "The slab's 4 methods with dispersion agree on the sign, and span 0.15 eV, or 11% of r²SCAN+rVV10's value. RPBE, without dispersion, has the same sign as r²SCAN+rVV10."}, {"quantity": "segregation energy to the sixth atomic layer", "definition": "As for the value before, at this site.", "eV": {"r²SCAN+rVV10": -0.09, "HSE06-D3(BJ)": -0.09, "rev-vdW-DF2": -0.09, "RPBE": -0.09, "ωB97M-V": -0.1}, "agreement": "The slab's 4 methods with dispersion agree on the sign, and span 0.01 eV. RPBE, without dispersion, has the same sign as r²SCAN+rVV10."}], "states": {"about": "All of these are r²SCAN+rVV10's, unless a key names another method. An atom's number is its place in the cell, and a bonded neighbour is any atom within about 1.3 times the sum of the covalent radii, which at a saddle can be a mere contact. A slab's gap and edges are those of the whole thin slab at its k-points, surface states and underside included, so they aren't the material's own. Those points omit Γ, so they can overstate even the slab's gap, and serve only to compare states. The dipole is the whole cell's, and is positive where its positive end is on top.", "each": [{"state": "Sn in the top atomic layer", "formula": "SnC₂₂₃H₃₂", "forms_relaxed_by_dft": 1, "bonded_neighbours_Å": {"Sn6": "H255 1.69, C22 2.09, C26 2.09, C7 2.16"}, "bader_charges_e": {"Sn6": 1.41}, "gap_eV": {"r²SCAN+rVV10": 3.34, "HSE06-D3(BJ)": 3.72}, "band_edges_from_the_vacuum_eV": {"r²SCAN+rVV10": {"highest_filled": -3.75, "lowest_empty": -0.41}, "HSE06-D3(BJ)": {"highest_filled": -4.15, "lowest_empty": -0.44}}, "dipole_e_Å": 0.13, "positions_Å": "Sn6 4.12 3.77 19.17; C7 6.18 3.77 18.52; C22 3.80 2.39 17.63; C26 3.80 5.16 17.63; H255 3.43 3.77 20.71"}, {"state": "Sn in the second atomic layer", "formula": "SnC₂₂₃H₃₂", "forms_relaxed_by_dft": 1, "bonded_neighbours_Å": {"Sn22": "C6 1.98, C2 1.98, C38 2.04, C39 2.24, C21 2.65, C26 2.69, C18 2.69"}, "bader_charges_e": {"Sn22": 1.47}, "gap_eV": {"r²SCAN+rVV10": 2.59, "HSE06-D3(BJ)": 3.23}, "band_edges_from_the_vacuum_eV": {"r²SCAN+rVV10": {"highest_filled": -3.57, "lowest_empty": -0.98}, "HSE06-D3(BJ)": {"highest_filled": -3.9, "lowest_empty": -0.67}}, "dipole_e_Å": 0.16, "positions_Å": "C2 4.53 0.87 18.84; C6 4.53 4.16 18.84; C18 3.95 -0.06 17.70; C21 1.03 2.52 17.53; Sn22 3.54 2.52 18.35; C26 3.95 5.09 17.70; C38 2.30 2.52 16.73; C39 5.05 2.52 16.69"}, {"state": "Sn in the third atomic layer (between the dimer rows)", "formula": "SnC₂₂₃H₃₂", "forms_relaxed_by_dft": 1, "bonded_neighbours_Å": {"Sn38": "8 C at 1.89 to 2.62"}, "bader_charges_e": {"Sn38": 1.72}, "gap_eV": {"r²SCAN+rVV10": 2.96, "HSE06-D3(BJ)": 3.27}, "band_edges_from_the_vacuum_eV": {"r²SCAN+rVV10": {"highest_filled": -3.24, "lowest_empty": -0.28}, "HSE06-D3(BJ)": {"highest_filled": -3.66, "lowest_empty": -0.39}}, "dipole_e_Å": 0.21, "positions_Å": "C21 0.83 2.52 17.96; C22 4.20 2.52 17.96; C34 2.52 -0.04 16.83; C37 -0.07 2.52 16.71; Sn38 2.52 2.52 17.10; C39 5.10 2.52 16.71; C42 2.52 5.07 16.83; C50 2.52 1.07 15.77; C54 2.52 3.96 15.77"}, {"state": "Sn in the third atomic layer (under a dimer row)", "formula": "SnC₂₂₃H₃₂", "forms_relaxed_by_dft": 1, "bonded_neighbours_Å": {"Sn39": "16 C at 1.90 to 2.65"}, "bader_charges_e": {"Sn39": 1.83}, "gap_eV": {"r²SCAN+rVV10": 3.35, "HSE06-D3(BJ)": 3.65}, "band_edges_from_the_vacuum_eV": {"r²SCAN+rVV10": {"highest_filled": -3.71, "lowest_empty": -0.36}, "HSE06-D3(BJ)": {"highest_filled": -4.1, "lowest_empty": -0.46}}, "dipole_e_Å": -0.03, "positions_Å": "C2 4.14 1.18 18.64; C3 5.92 1.18 18.64; C6 4.14 3.85 18.64; C7 5.92 3.85 18.64; C22 3.54 2.52 18.12; C23 6.52 2.52 18.12; C35 5.03 -0.07 16.64; C38 2.47 2.52 16.89; Sn39 5.03 2.52 16.82; C40 7.60 2.52 16.89; C43 5.03 5.10 16.64; C51 5.03 1.02 15.65; C55 5.03 4.01 15.65; C66 3.75 1.21 14.91; C67 6.32 1.21 14.91; C70 3.75 3.82 14.91; C71 6.32 3.82 14.91"}, {"state": "Sn in the fourth atomic layer (between the dimer rows)", "formula": "SnC₂₂₃H₃₂", "forms_relaxed_by_dft": 1, "bonded_neighbours_Å": {"Sn54": "16 C at 1.92 to 2.69"}, "bader_charges_e": {"Sn54": 1.77}, "gap_eV": {"r²SCAN+rVV10": 3.18, "HSE06-D3(BJ)": 3.51}, "band_edges_from_the_vacuum_eV": {"r²SCAN+rVV10": {"highest_filled": -3.47, "lowest_empty": -0.28}, "HSE06-D3(BJ)": {"highest_filled": -3.9, "lowest_empty": -0.39}}, "dipole_e_Å": 0.13, "positions_Å": "C21 1.13 2.45 17.77; C22 3.91 2.45 17.77; C25 1.13 5.09 17.77; C26 3.91 5.09 17.77; C38 2.52 2.24 17.15; C42 2.52 5.30 17.15; C50 2.52 1.20 15.97; C53 -0.06 3.77 15.78; Sn54 2.51 3.77 15.99; C55 5.09 3.77 15.78; C58 2.52 6.34 15.97; C69 1.04 3.77 14.77; C70 3.99 3.77 14.77; C85 1.22 2.50 14.01; C86 3.81 2.50 14.01; C89 1.22 5.05 14.01; C90 3.81 5.05 14.01"}, {"state": "Sn in the fourth atomic layer (under a dimer row)", "formula": "SnC₂₂₃H₃₂", "forms_relaxed_by_dft": 1, "bonded_neighbours_Å": {"Sn55": "16 C at 1.87 to 2.65"}, "bader_charges_e": {"Sn55": 1.76}, "gap_eV": {"r²SCAN+rVV10": 3.15, "HSE06-D3(BJ)": 3.47}, "band_edges_from_the_vacuum_eV": {"r²SCAN+rVV10": {"highest_filled": -3.45, "lowest_empty": -0.3}, "HSE06-D3(BJ)": {"highest_filled": -3.86, "lowest_empty": -0.4}}, "dipole_e_Å": 0.06, "positions_Å": "C22 3.84 2.44 17.77; C23 6.22 2.44 17.77; C26 3.84 5.10 17.77; C27 6.22 5.10 17.77; C39 5.03 2.24 16.87; C43 5.03 5.31 16.87; C51 5.03 1.18 15.84; C54 2.45 3.77 15.88; Sn55 5.03 3.77 15.81; C56 7.62 3.77 15.88; C59 5.03 6.36 15.84; C70 3.48 3.77 14.77; C71 6.58 3.77 14.77; C86 3.70 2.49 14.01; C87 6.36 2.49 14.01; C90 3.70 5.05 14.01; C91 6.36 5.05 14.01"}, {"state": "Sn in the sixth atomic layer", "formula": "SnC₂₂₃H₃₂", "forms_relaxed_by_dft": 1, "bonded_neighbours_Å": {"Sn86": "16 C at 1.88 to 2.65"}, "bader_charges_e": {"Sn86": 1.77}, "gap_eV": {"r²SCAN+rVV10": 3.13, "HSE06-D3(BJ)": 3.44}, "band_edges_from_the_vacuum_eV": {"r²SCAN+rVV10": {"highest_filled": -3.41, "lowest_empty": -0.28}, "HSE06-D3(BJ)": {"highest_filled": -3.83, "lowest_empty": -0.39}}, "dipole_e_Å": 0.1, "positions_Å": "C50 2.50 1.19 15.99; C51 5.06 1.20 15.87; C54 2.50 3.84 15.99; C55 5.06 3.83 15.87; C66 3.75 0.99 15.18; C70 3.75 4.04 15.18; C82 3.76 -0.07 14.11; C85 1.20 2.52 14.04; Sn86 3.76 2.52 14.08; C87 6.37 2.52 14.04; C90 3.76 5.10 14.11; C102 2.25 2.52 12.97; C103 5.30 2.52 12.98; C114 2.46 1.24 12.22; C115 5.09 1.24 12.22; C118 2.46 3.80 12.22; C119 5.09 3.79 12.22"}, {"state": "Sn in the ninth atomic layer", "formula": "SnC₂₂₃H₃₂", "forms_relaxed_by_dft": 1, "bonded_neighbours_Å": {"Sn134": "16 C at 1.88 to 2.64"}, "bader_charges_e": {"Sn134": 1.77}, "gap_eV": {"r²SCAN+rVV10": 3.12, "HSE06-D3(BJ)": 3.43}, "band_edges_from_the_vacuum_eV": {"r²SCAN+rVV10": {"highest_filled": -3.39, "lowest_empty": -0.28}, "HSE06-D3(BJ)": {"highest_filled": -3.82, "lowest_empty": -0.39}}, "dipole_e_Å": 0.1, "positions_Å": "C102 2.46 2.49 13.25; C103 5.10 2.49 13.26; C106 2.46 5.05 13.25; C107 5.10 5.05 13.26; C118 2.25 3.77 12.51; C119 5.31 3.77 12.50; C130 3.76 1.19 11.38; C133 1.20 3.77 11.43; Sn134 3.77 3.77 11.41; C135 6.38 3.77 11.44; C138 3.76 6.36 11.38; C150 3.75 2.25 10.31; C154 3.75 5.30 10.31; C166 2.50 2.46 9.51; C167 5.06 2.46 9.60; C170 2.50 5.09 9.51; C171 5.06 5.08 9.60"}]}, "notes_on_the_results": {"doubts": ["As DFT relaxed the state “Sn in the second atomic layer”, Sn22–C50, Sn22–C51, Sn22–C54 and Sn22–C55 parted."]}, "run_times": ["r²SCAN+rVV10 relaxation in our DFT code, with the learned potential PET-MAD choosing the steps, 8 runs (256 atoms): 95 to 269 s each on 16 vCPUs (AMD EPYC, Intel Xeon).", "r²SCAN+rVV10 single point in our DFT code, with a search for lower electronic states, 8 runs (256 atoms): 121 to 633 s each on 16 vCPUs (AMD EPYC, AMD EPYC 9755, Intel Xeon).", "rev-vdW-DF2 single point in our DFT code, with a search for lower electronic states, 8 runs (256 atoms): 85 to 252 s each on 16 vCPUs (AMD EPYC, Intel Xeon).", "RPBE single point in our DFT code, with a search for lower electronic states, 8 runs (256 atoms): 77 to 256 s each on 16 vCPUs (AMD EPYC, Intel Xeon).", "HSE06-D3(BJ) single point in our DFT code, with a search for lower electronic states, 8 runs (256 atoms): 22 to 24 s each on one H100.", "ωB97M-V single point in our DFT code, with a search for lower electronic states, 6 runs (256 atoms): 55 to 63 s each on one H100.", "ωB97M-V single point in our DFT code, with a search for lower electronic states, 2 runs (256 atoms): 3,181 to 6,371 s each on 16 vCPUs (Intel Xeon, Intel Xeon Platinum 8259CL)."]}